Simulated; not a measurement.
{"film": "amorphous In–Ga–Zn oxide (In:Ga:Zn = 2:1:3)", "defect": "one added H", "method": "Plane-wave PAW DFT in VASP 6.6.1, with the potentials In_d, Ga_d_GW, Zn, O and H, at 450 eV, in a periodic amorphous cell of about 72 metal atoms, made self-consistent at the one k-point (¼, ¼, ¼). Each run begins with a rough one in PBEsol, which in a charged cell gives a BRMIX warning, as it starts from neutral atoms. Every run is a single point at a structure that r²SCAN relaxed in our DFT code, in a cell that a learned potential had quenched. A defect's structure is a minimum from a search about one site. It needn't be the lowest there, nor its charge the stable one. The cell has one defect for about 100 O, and a uniform background cancels any charge. Its O are matched to the perfect film's by the least movement, which also names any vacant site, and a distance from the defect is from the nearest of that site and its H. r²SCAN and LAK are meta-GGAs, and HSE06 is a screened hybrid. A shift is a core electron's binding energy, as XPS sees it, less its element's mean in the perfect cell. An initial-state shift has no hole, and is that of the depth of r²SCAN's 1s level, for the metals too. A shift with the hole comes from the cost in total energy of taking an electron from one atom's O 1s, In 3d, Ga 2p or Zn 2p shell and out of the cell, while the valence electrons relax, without spin, and the atoms and the other core electrons are held. That cost less the 1s level's depth is set against its mean over eight O, or two atoms of that metal, drawn at random from the perfect cell, and the difference is added to the initial-state shift. A defect's cell is aligned with the perfect one on the levels of the half of the atoms that lie furthest from the defect. The atoms described are any hydroxyl's O, the nearest metal to any H on metal and, where electrons are trapped, the nearby metal or pair of metals whose spheres gain most s electrons in r²SCAN. Beside an H, those must also match the metals that hold the electrons in our DFT code. If that leaves no O or no metal, the most changed one is added, which is that within 4 Å whose 1s level the defect moves most, up or down. In, Ga and Zn count as bonded to O within 2.65, 2.35 and 2.5 Å, and to H within 2.45, 2.2 and 2.25, and H to O within 1.3.", "film's_making": "The film is modelled by 7 cubic, periodic and stoichiometric cells of 162 atoms, with no surface and no hydrogen of their own. A learned potential cooled each from a melt, at 10 K/ps from 1,900 to 700 K, at no pressure. 3 more of this film's cells were dropped for beginning to crystallise. r²SCAN relaxed the cells to zero pressure, though a cube keeps a shear stress of about 1 GPa, and aged them: it put a vacancy (neutral, and +2) or a proton at each O, or a hydride beside each metal atom, relaxed, undid that and relaxed again, and kept any form that was over 0.04 eV lower with no O–O or metal–metal bond. A wider search can still find lower ones. A sputtered or ALD film isn't made so, and its structure may differ.", "known_errors": "An initial-state shift can have the wrong sign beside a defect: in our first 450 or so defects, r²SCAN's hole added 0.4 to 1.0 eV at a hydroxyl, and took 0.3 to 1.0 eV from a metal with trapped electrons, 0.2 ± 0.1 from a hydride's metal and 0.1 ± 0.2 from an O beside a vacancy. Beside a charged defect that was alone, with no free carriers, the shifts would be roughly 0.2 eV higher for each positive charge and lower for each negative one, which can be 100% of them, and that isn't added. The few drawn atoms leave the zero of the shifts with a hole unsure by about 0.04 eV, or 8% of a shift of 0.5 eV. In five defects' cells, a cutoff of 600 eV or four k-points moved r²SCAN's shifts by at most 0.01 eV, or 2% of their mean size. Between gases, such shifts were within about 5% of those of PySCF with all electrons, though each metal had only two or three gases. No larger cell was tried, and no second code has repeated a film.", "lab_check": "Against hydroxyls' measured O 1s shifts in eight crystalline hydroxides and oxyhydroxides, r²SCAN's were 14% (0.16 eV) off on average, mostly too small, which passes our bar of 25%. LAK's and HSE06's were 12% off. In amorphous InGaZnO₄, ZnGa₂O₄ and ZnAl₂O₄, seven separations of O 1s from a metal's line, less the same in that metal's own oxide, were 92% (0.23 eV) off in r²SCAN, which misses that bar, though the sources themselves scatter by 0.1 to 0.3 eV. The shifts of metal–metal bonds in GaSe and InSe had the right sign and were 33% too small, but are too few for a test. No shift at a vacancy or a hydride was checked.", "series": "XPS shifts: added H atoms in amorphous In–Ga–Zn oxide (In:Ga:Zn = 2:1:3)", "cell": {"name": "cell 5, site 154", "atoms_with_no_defect": "In24 Ga12 Zn36 O90", "side_Å": 12.71, "film's_density_g/cm³": 6.06}, "charge": "−1", "hydrogen_is": "H on metal", "atoms_within_4_Å_of_the_defect_or_described_below,_by_their_numbers_in_this_cell,_xyz_in_Å": "H 162: 0.00 0.00 0.00; Zn 46: -0.12 0.35 1.63; Zn 52: 0.50 1.40 -0.79; Zn 59: -2.45 -0.39 0.51; O 110: -1.61 -2.01 -0.09; Zn 58: 0.31 -2.64 -0.30; O 154: 1.56 -0.29 -2.17; O 77: -1.93 0.94 1.78; O 141: -0.63 1.26 -2.44; O 142: 2.04 -1.90 0.54; O 96: 2.47 1.60 -0.25; O 119: -0.18 2.94 0.41; O 138: 1.60 0.75 2.39; O 102: 0.02 -1.47 2.65; In 4: -0.27 -0.90 -2.89; In 1: 3.12 -0.50 -0.76; O 161: -3.08 0.22 -1.28; Zn 36: -2.41 1.98 -1.87; In 10: 2.17 -1.31 2.61; Zn 62: -2.18 2.75 1.04; O 81: 0.37 -2.92 -2.27; In 8: -1.48 -2.97 2.00; Zn 54: 2.85 2.06 1.64", "about_this_form": ["This form came from a search for H on metal, which usually isn't the lowest at this charge: in r²SCAN a hydroxyl beside a metal–metal bond is often lower.", "The film doesn't go back once this defect is undone, so its changes include a lasting rearrangement."], "atoms": [{"line": "O 1s of atom 81", "is": "the most changed O within 4 Å", "neighbours_(and_how_many_O_each_metal_has)": "Zn at 1.99 Å (4 O), Zn at 2.04 Å (4 O), Zn at 2.06 Å (4 O), In at 2.21 Å (5 O)", "from_the_defect_Å": 3.72, "in_the_perfect_film": "Zn at 1.97 Å (4 O), Zn at 1.97 Å (4 O), Zn at 2.00 Å (4 O), In at 2.28 Å (6 O)", "moved_from_there_Å": 0.18, "initial-state_shift_in_r²SCAN_eV": 0.66, "of_which_the_change_from_the_perfect_film_eV": 0.51, "shift_with_the_hole_eV": {"r²SCAN": 0.37, "LAK": 0.38, "HSE06": 0.38}}, {"line": "Zn 2p of atom 46", "is": "the nearest metal to an H on metal", "neighbours": "O at 1.91, 1.92 and 2.09 Å; H at 1.67 Å; nearest metal Zn at 2.69 Å", "from_the_defect_Å": 1.67, "in_the_perfect_film": "O at 1.85, 1.99, 2.02 and 2.08 Å; nearest metal Ga at 2.76 Å", "moved_from_there_Å": 0.56, "initial-state_shift_in_r²SCAN_eV": 0.57, "of_which_the_change_from_the_perfect_film_eV": 0.27, "shift_with_the_hole_eV": {"r²SCAN": 0.24, "LAK": 0.21, "HSE06": 0.21}}], "other_atoms_within_4_Å": {"columns": "the atom (and its neighbours), its distance from the defect in Å, its initial-state shift in r²SCAN, and the change in that from the perfect film, in eV", "rows": ["Zn 52 (4 O and 1 H, was 5 O) 1.69 0.62 0.70", "Zn 59 (4 O, was 5 O) 2.53 0.34 0.57", "O 110 (In2Zn2) 2.57 -0.07 -0.06", "Zn 58 (4 O) 2.68 0.33 0.07", "O 154 (In3Zn) 2.69 -0.25 0.10", "O 77 (InZn3, was Zn4) 2.79 -0.04 0.02", "O 141 (InGaZn2) 2.82 0.19 0.38", "O 142 (In2Zn2) 2.83 0.61 0.04", "O 96 (InZn3) 2.95 0.75 0.28", "O 119 (Zn4) 2.97 0.05 0.36", "O 138 (In2Zn2) 2.98 0.04 0.20", "O 102 (In2GaZn) 3.03 0.39 -0.30", "In 4 (5 O, was 6 O) 3.04 0.47 0.35", "In 1 (6 O) 3.25 -0.04 0.19", "O 161 (InZn3) 3.34 -0.25 0.20", "Zn 36 (4 O) 3.63 -0.20 0.23", "In 10 (5 O, was 4 O) 3.63 0.66 -0.08", "Zn 62 (4 O) 3.65 -0.06 0.05", "In 8 (6 O, was 5 O) 3.88 -0.56 -0.72", "Zn 54 (4 O) 3.88 0.34 0.16"]}, "initial-state_shifts_in_r²SCAN_of_the_cell's_90_O": {"mean_change_from_the_perfect_film_of_the_11_within_4_Å_eV": 0.16, "greatest_eV": {"here": 0.75, "at_the_same_sites_in_the_perfect_film": 0.69}, "number_over_+0.8_eV": {"here": 0, "at_the_same_sites_in_the_perfect_film": 0}}, "rough_addition_to_the_shifts_beside_the_defect_if_it_were_alone,_with_no_background_or_free_carriers,_as_a_point_charge_in_the_film's_calculated_static_permittivity_eV": -0.18, "mean_seconds_for_one_hole_on_16_vCPUs,_with_the_last_two_starting_from_r²SCAN's_orbitals": {"the start in PBEsol": 189, "r²SCAN": 300, "LAK": 396, "HSE06": 1908}, "run_times": ["r²SCAN ground state, with core levels and field gradients, in VASP, 2 runs (162 to 163 atoms): 600 to 691 s each on 16 vCPUs (AMD EPYC).", "single points with a core hole in r²SCAN, then LAK, then HSE06, in VASP, 2 runs (163 atoms): 2,466 to 3,122 s each on 16 vCPUs (AMD EPYC, Intel Xeon).", "LAK ground state, with core levels and field gradients, in VASP (163 atoms): 1,291 s on 16 vCPUs (AMD EPYC).", "HSE06 ground state, with core levels and field gradients, in VASP (163 atoms): 3,694 s on 16 vCPUs (AMD EPYC)."]}